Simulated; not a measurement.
{"formula": "CdGa4P4S", "space_group": "R3m", "property": "shifts of the vibrations at Γ with pressure", "method": {"name": "harmonic modes at Γ, from force constants by perturbation theory in r²SCAN, in cells with 2% less and more volume, with the shape and atoms relaxed", "program": "The DFT code, with our own scripts for the modes and their slopes", "known_error": "In our tests on 14 insulators without moments, half of 62 measured slopes, all under 10 cm⁻¹ per GPa, were met within 0.4, and nine in ten within 1.1."}, "notes": ["A Grüneisen parameter is −d ln ν/d ln V, and a slope is that times the frequency over the bulk modulus, both at zero pressure and 0 K.", "Under 50 cm⁻¹ neither a Grüneisen parameter nor a slope counts as a value, since a small error in the forces can change them much.", "In our tests, two codes' Grüneisen parameters differed by up to 0.15 for lines above 170 cm⁻¹, and mostly by up to 0.4 for those from 90 to 150, and none under 90 was compared. For a line near 90 cm⁻¹ that pressure softens fast, they were −5.9 and −4.4.", "Polar modes are taken at their transverse frequencies.", "The remaining notes are on the crystal's structure and ground state.", "The gap in r²SCAN is typically 20 to 30% too narrow, by our tests."], "structure": {"cell": {"a": 3.885, "c": 48.454}, "sites": [["Cd", "3a", 0, 0, 0], ["Ga", "3a", 0, 0, 0.1969], ["Ga", "3a", 0, 0, 0.4007], ["Ga", "3a", 0, 0, 0.5947], ["Ga", "3a", 0, 0, 0.7988], ["P", "3a", 0, 0, 0.0516], ["P", "3a", 0, 0, 0.2459], ["P", "3a", 0, 0, 0.4497], ["P", "3a", 0, 0, 0.8478], ["S", "3a", 0, 0, 0.6421]], "relaxed_in": "r²SCAN", "starting_structure": "a calculated one, made by putting other elements into a structure from the Materials Project or the Crystallography Open Database and relaxing it with the learned potential PET-OMat"}, "values": {"highest_mode_slope_cm-1_per_GPa": 5.2, "highest_mode_gruneisen_parameter": 1.1, "least_gruneisen_parameter_of_modes_from_50_cm-1": -0.7, "modes": [{"frequency_cm-1": 44, "symmetry": "E", "allowed_in": "Raman and infrared", "gruneisen_parameter": null, "slope_cm-1_per_GPa": null, "kinetic_energy_and_motion": "Cd 57%, Ga 23%"}, {"frequency_cm-1": 54, "symmetry": "E", "allowed_in": "Raman and infrared", "gruneisen_parameter": -0.4, "slope_cm-1_per_GPa": -0.3, "kinetic_energy_and_motion": "Ga 68%, P 28%"}, {"frequency_cm-1": 71, "symmetry": "E", "allowed_in": "Raman and infrared", "gruneisen_parameter": -0.7, "slope_cm-1_per_GPa": -0.6, "kinetic_energy_and_motion": "Ga 71%, P 26%"}, {"frequency_cm-1": 82, "symmetry": "E", "allowed_in": "Raman and infrared", "gruneisen_parameter": -0.7, "slope_cm-1_per_GPa": -0.7, "kinetic_energy_and_motion": "Ga 74%, P 26%"}, {"frequency_cm-1": 119, "symmetry": "A1", "allowed_in": "Raman and infrared", "gruneisen_parameter": 1.1, "slope_cm-1_per_GPa": 1.6, "kinetic_energy_and_motion": "Cd 45%, Ga 36%, P 17%"}, {"frequency_cm-1": 127, "symmetry": "A1", "allowed_in": "Raman and infrared", "gruneisen_parameter": 1.2, "slope_cm-1_per_GPa": 1.8, "kinetic_energy_and_motion": "Ga 73%, P 19%"}, {"frequency_cm-1": 195, "symmetry": "A1", "allowed_in": "Raman and infrared", "gruneisen_parameter": 1.04, "slope_cm-1_per_GPa": 2.5, "kinetic_energy_and_motion": "Ga 64%, Cd 26%"}, {"frequency_cm-1": 214, "symmetry": "A1", "allowed_in": "Raman and infrared", "gruneisen_parameter": 0.93, "slope_cm-1_per_GPa": 2.5, "kinetic_energy_and_motion": "Ga 92%"}, {"frequency_cm-1": 235, "symmetry": "E", "allowed_in": "Raman and infrared", "gruneisen_parameter": 1.31, "slope_cm-1_per_GPa": 3.8, "kinetic_energy_and_motion": "S 83%, Cd 16%"}, {"frequency_cm-1": 337, "symmetry": "A1", "allowed_in": "Raman and infrared", "gruneisen_parameter": 1.33, "slope_cm-1_per_GPa": 5.5, "kinetic_energy_and_motion": "P 52%, Ga 23%, S 21%"}, {"frequency_cm-1": 345, "symmetry": "E", "allowed_in": "Raman and infrared", "gruneisen_parameter": 1.41, "slope_cm-1_per_GPa": 6.0, "kinetic_energy_and_motion": "P 70%, Ga 29%; stretches Ga–P"}, {"frequency_cm-1": 354, "symmetry": "E", "allowed_in": "Raman and infrared", "gruneisen_parameter": 1.4, "slope_cm-1_per_GPa": 6.1, "kinetic_energy_and_motion": "P 74%, Ga 26%; stretches Ga–P"}, {"frequency_cm-1": 355, "symmetry": "E", "allowed_in": "Raman and infrared", "gruneisen_parameter": 1.34, "slope_cm-1_per_GPa": 5.8, "kinetic_energy_and_motion": "P 72%, Ga 28%; stretches Ga–P"}, {"frequency_cm-1": 358, "symmetry": "A1", "allowed_in": "Raman and infrared", "gruneisen_parameter": 1.15, "slope_cm-1_per_GPa": 5.1, "kinetic_energy_and_motion": "P 77%"}, {"frequency_cm-1": 360, "symmetry": "E", "allowed_in": "Raman and infrared", "gruneisen_parameter": 1.34, "slope_cm-1_per_GPa": 5.9, "kinetic_energy_and_motion": "P 72%, Ga 28%; stretches Ga–P"}, {"frequency_cm-1": 367, "symmetry": "A1", "allowed_in": "Raman and infrared", "gruneisen_parameter": 1.21, "slope_cm-1_per_GPa": 5.5, "kinetic_energy_and_motion": "P 83%; stretches Ga–P"}, {"frequency_cm-1": 377, "symmetry": "A1", "allowed_in": "Raman and infrared", "gruneisen_parameter": 1.07, "slope_cm-1_per_GPa": 4.9, "kinetic_energy_and_motion": "P 76%, Ga 21%; stretches Ga–P"}, {"frequency_cm-1": 384, "symmetry": "A1", "allowed_in": "Raman and infrared", "gruneisen_parameter": 1.1, "slope_cm-1_per_GPa": 5.2, "kinetic_energy_and_motion": "P 43%, S 32%, Ga 25%; stretches Ga–P"}], "bulk_modulus_GPa": 81, "percent_change_of_axes_for_1_percent_of_volume": {"a": 0.35, "c": 0.3}}, "ground_state": {"method": "r²SCAN", "program": "dft", "energy_above_hull_meV_per_atom": 21, "magnetic_order": "none"}, "notes_on_the_results": {"notes": ["A separate calculation of its harmonic spectrum, by frozen waves, found no imaginary mode at its own wavevectors."]}, "run_times": {"this_property": ["r²SCAN relaxation in a fixed cell, 5 runs (10 atoms, 200 k-points): from 7 s (2 steps) to 13 s (4 steps) on 16 vCPUs (AMD EPYC), summing to 52 s.", "r²SCAN DFPT Γ-point phonons with their ground state, 3 runs (10 atoms, 100 k-points): 24 to 27 s each on 16 vCPUs (AMD EPYC), summing to 77 s.", "Together these used 34 vCPU-minutes."]}}